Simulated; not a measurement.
{"material": "WNi₄ on InAlP₂(001)", "family": "metallic compounds on III–V and II–VI semiconductors", "design": {"semiconductor": "InAlP2", "face": "(001)", "contact": "WNi4"}, "name": "WNi₄ on InAlP₂(001)", "semiconductor": "InAlP2", "semiconductor_face": "(001)", "contact": "WNi4", "contact_structure": "relaxed from COD 1523560", "contact_space_group": "I4/m", "spin": "none, so any magnetic order is left out", "terminating_element": null, "segregated_element": null, "method": "Periodic cells of alternating semiconductor and contact, each with two interfaces and its own orientation of the contact, which takes the strain. The learned potential PET-MAD chose each cell's endings and arrangement. Our DFT code then relaxed all but the semiconductor's middle in r²SCAN (PAW, 480 eV). A barrier joins r²SCAN's Fermi level to the bulk's HSE06 band edges through the electrostatic potential in that middle, with spin–orbit coupling in the valence edge. It and the interface energy are means of the cell's two interfaces. The interface energy is against the bulk semiconductor and the strained contact, whose strain energy is the learned potential's, at the chemical potentials given, which are in the middle of any range that is left free, and against the pure element for any added atoms. That with no reservoir has each cell at the potentials that favour it least, of those that the two crystals allow with the difference between the two mixed elements held as given. A relaxation has settled once its forces are under 0.12 eV/Å and the next step promises under 0.03 eV, or once they are under 0.35 eV/Å and two steps have gained under 0.03 eV.", "check_against_measurements": {"summary": "This method failed its comparison with measurements on such contacts. Against 47 published barriers of cleanly laid contacts on III–V crystals, nearly all pure metals and two on an antimony-covered face, it was 0.30 eV off (root mean square), and 0.19 eV too low on average. The difference between two contacts on one crystal was 0.22 eV off, which is worse than the 0.17 eV of predicting none, though the difference between two semiconductors under one metal did beat that. These compounds, the ordered alloys and interface energies are unchecked. So these values are this method's, and aren't known to be a real contact's.", "properties": {}}, "notes": ["every interface is clean and at 0 K; the search lets the outer 3 to 4 Å of each crystal mix, which for a reactive metal can take up most or all of the contact, as that may be only 11 Å thick", "the search is short and can miss the lowest arrangement, and the barriers have no image lowering or band bending", "the k-mesh is shifted to leave out the zone's centre, so states at a band's very edge aren't sampled; a negative barrier means that the Fermi level lies in the band, and its size is rough", "VASP supplied the band edges' small steps from the k-mesh to the true extrema, and the spin–orbit shift", "the two mixed elements' chemical potentials differ as the energies of formation of InP and AlP do, or as nearly as the contact allows", "InAlP₂ is an ordered crystal, which stands for the alloy with equal parts"], "caution": "Some of these results are doubtful; see the notes after them.", "electron_barrier_eV": 1.08, "hole_barrier_eV": 1.15, "hse06_band_gap_eV": 2.23, "interface_energy_J_per_m2": 0.25, "interface_energy_with_no_reservoir_J_per_m2": 0.54, "values_are": "means over the cells", "cells_without_a_result": 0, "barrier_standard_error_eV": 0.1, "barrier_standard_error_is": "from the 0.14 eV by which such a contact's cells usually scatter", "chemical_potentials_against_the_elements_eV": {"In": -0.36, "Al": -1.1, "P": -0.36, "W": -0.15, "Ni": -0.04}, "cells": [{"contact_face": "(110)", "contact_strains_percent": [-0.2, -2.2], "area_angstrom2": 96.6, "formula": "Al24In24Ni112P55W21", "electron_barrier_eV": 1.04, "hole_barrier_eV": 1.19, "interface_energy_J_per_m2": 0.15, "rough_electron_barriers_at_the_semiconductors_upper_and_lower_faces_from_the_field_in_its_middle_eV": [1.09, 0.99], "k_mesh": [4, 2, 1], "largest_force_eV_per_angstrom": 0.031, "relaxation_settled": true, "thickest_mixed_layer_angstrom": 0.2, "contact_atoms": 133, "contact_atoms_over_3.6_angstrom_from_the_semiconductors": 77, "structure_from_the_learned_potential": {"lattice_angstrom": [[-8.024, 0.0, 0.0], [-4.012, -12.035, 0.0], [-1.856, -5.83, 39.071]], "species": ["W", "W", "W", "W", "W", "W", "W", "Ni", "Ni", "Ni", "Ni", "Ni", "Ni", "Ni", "Ni", "Ni", "Ni", "Ni", "Ni", "Ni", "Ni", "Ni", "Ni", "Ni", "Ni", "Ni", "Ni", "Ni", "Ni", "Ni", "Ni", "Ni", "Ni", "P", "P", "P", "Ni", "Ni", "P", "P", "P", "P", "In", "In", "In", "In", "In", "In", "P", "P", "P", "P", "P", "P", "Al", "Al", "Al", "Al", "Al", "Al", "P", "P", "P", "P", "P", "P", "In", "In", "In", "In", "In", "In", "P", "P", "P", "P", "P", "P", "Al", "Al", "Al", "Al", "Al", "Al", "P", "P", "P", "P", "P", "P", "In", "In", "In", "In", "In", "In", "P", "P", "P", "P", "P", "P", "Al", "Al", "Al", "Al", "Al", "Al", "P", "P", "P", "P", "P", "P", "In", "In", "In", "In", "In", "In", "P", "P", "P", "P", "P", "P", "Al", "Al", "Al", "Al", "Al", "Al", "Ni", "P", "P", "P", "P", "P", "Ni", "P", "Ni", "Ni", "Ni", "Ni", "Ni", "Ni", "Ni", "Ni", "Ni", "Ni", "Ni", "Ni", "Ni", "Ni", "Ni", "Ni", "Ni", "Ni", "Ni", "Ni", "Ni", "Ni", "Ni", "Ni", "Ni", "Ni", "W", "W", "W", "W", "W", "W", "W", "Ni", "Ni", "Ni", "Ni", "Ni", "Ni", "Ni", "Ni", "Ni", "Ni", "Ni", "Ni", "Ni", "Ni", "Ni", "Ni", "Ni", "Ni", "Ni", "Ni", "Ni", "Ni", "Ni", "Ni", "Ni", "Ni", "Ni", "Ni", "W", "W", "W", "W", "W", "W", "W", "Ni", "Ni", "Ni", "Ni", "Ni", "Ni", "Ni", "Ni", "Ni", "Ni", "Ni", "Ni", "Ni", "Ni", "Ni", "Ni", "Ni", "Ni", "Ni", "Ni", "Ni", "Ni", "Ni", "Ni", "Ni", "Ni", "Ni", "Ni"], "cartesian_positions_angstrom": [[-4.533, -4.284, -15.652], [-4.532, -7.717, -15.654], [-4.527, -0.842, -15.649], [-4.527, -11.159, -15.65], [-8.536, -9.44, -15.632], [-8.536, -2.561, -15.631], [-8.535, -6.001, -15.627], [-6.925, -0.847, -14.809], [-6.925, -11.155, -14.809], [-2.919, -6.001, -14.801], [-2.916, -2.562, -14.798], [-10.94, -9.44, -14.799], [-6.93, -7.72, -14.796], [-6.93, -4.284, -14.795], [-5.36, -9.431, -14.022], [-5.361, -2.57, -14.021], [-9.348, -7.719, -14.006], [-9.347, -4.283, -14.005], [-9.352, -11.165, -14.008], [-1.327, -0.837, -14.008], [-5.372, -6.002, -14.0], [-3.722, -4.284, -13.194], [-3.722, -7.717, -13.193], [-11.714, -11.188, -13.187], [-3.69, -0.815, -13.186], [-7.708, -9.44, -13.145], [-7.706, -2.563, -13.144], [-7.69, -6.003, -13.12], [-2.084, -5.996, -12.245], [-10.104, -9.429, -12.232], [-2.08, -2.569, -12.232], [-6.088, -11.138, -12.182], [-6.09, -0.859, -12.181], [-4.391, -9.455, -12.084], [-4.392, -2.547, -12.083], [-4.416, -5.999, -12.061], [-6.113, -7.764, -11.975], [-6.112, -4.244, -11.976], [-8.483, -11.178, -11.976], [-0.461, -0.823, -11.974], [-8.503, -4.277, -11.967], [-8.507, -7.726, -11.967], [-6.099, -2.403, -9.971], [-6.102, -9.613, -9.972], [-6.076, -6.016, -9.924], [-10.044, -9.945, -9.807], [-2.021, -2.086, -9.804], [-2.006, -6.022, -9.786], [-4.087, -10.017, -8.325], [-4.086, -2.007, -8.322], [-8.001, -9.989, -8.292], [-7.999, -2.031, -8.292], [-4.054, -6.013, -8.273], [-8.007, -6.009, -8.258], [-4.008, 0.002, -7.024], [-4.009, -12.022, -7.024], [-4.008, -3.996, -6.99], [-4.009, -8.028, -6.99], [-8.021, -4.005, -6.961], [-8.021, -8.014, -6.96], [-10.032, -8.023, -5.692], [-2.008, -4.012, -5.692], [-6.008, -8.025, -5.69], [-6.008, -4.011, -5.69], [-10.026, -12.026, -5.72], [-6.014, -12.044, -5.72], [-10.03, -10.03, -4.14], [-2.006, -6.018, -4.14], [-6.018, -10.03, -4.14], [-6.018, -6.018, -4.14], [-6.018, -2.006, -4.14], [-2.006, -2.006, -4.14], [-8.024, -10.03, -2.588], [-8.024, -6.018, -2.588], [-4.012, -10.03, -2.588], [-4.012, -6.018, -2.588], [-4.012, -2.006, -2.588], [-8.024, -2.006, -2.588], [-8.024, -8.024, -1.294], [-8.024, -4.012, -1.294], [-4.012, -8.024, -1.294], [-4.012, -4.012, -1.294], [-8.024, -12.035, -1.294], [0.0, 0.0, -1.294], [-10.03, -8.024, 0.0], [-2.006, -4.012, 0.0], [-6.018, -8.024, 0.0], [-6.018, -4.012, 0.0], [-10.03, -12.035, 0.0], [-6.018, -12.035, 0.0], [-10.03, -10.03, 1.552], [-2.006, -6.018, 1.552], [-6.018, -10.03, 1.552], [-6.018, -6.018, 1.552], [-6.018, -2.006, 1.552], [-2.006, -2.006, 1.552], [-8.024, -10.03, 3.104], [-8.024, -6.018, 3.104], [-4.012, -10.03, 3.104], [-4.012, -6.018, 3.104], [-4.012, -2.006, 3.104], [-8.024, -2.006, 3.104], [-8.024, -8.024, 4.398], [-8.024, -4.012, 4.398], [-4.012, -8.024, 4.398], [-4.012, -4.012, 4.398], [-8.024, -12.035, 4.398], [0.0, 0.0, 4.398], [-10.052, -8.048, 5.67], [-2.003, -3.988, 5.667], [-5.976, -8.072, 5.697], [-6.042, -3.951, 5.695], [-10.073, -12.055, 5.725], [-5.967, -12.057, 5.731], [-2.072, -6.013, 7.152], [-6.012, -6.006, 7.142], [-10.086, -10.027, 7.26], [-5.763, -10.056, 7.313], [-1.941, -2.039, 7.303], [-6.236, -1.987, 7.358], [-7.929, -10.1, 8.577], [-4.075, -1.972, 8.643], [-8.051, -6.187, 8.606], [-4.044, -5.911, 8.742], [-8.151, -2.098, 9.104], [-3.844, -9.927, 9.232], [-8.081, -8.165, 9.882], [-8.042, -12.032, 9.91], [-8.056, -4.272, 9.965], [-4.072, -3.899, 9.999], [-3.998, -7.804, 10.207], [-10.264, -10.162, 11.292], [-0.651, -1.542, 11.519], [-6.253, -11.852, 11.546], [-2.271, -3.29, 11.592], [-6.351, -8.328, 11.598], [-6.297, -4.875, 11.627], [-2.219, -6.688, 11.663], [-4.797, -10.094, 11.691], [-6.331, -1.476, 11.737], [-8.8, -11.919, 12.052], [-8.769, -8.343, 12.054], [-4.838, -6.635, 12.057], [-8.798, -4.934, 12.07], [-4.811, -3.206, 12.082], [-3.189, -8.377, 12.755], [-7.162, -10.131, 12.76], [-3.062, -1.532, 12.766], [-11.226, -11.828, 12.816], [-3.173, -4.956, 12.841], [-7.193, -3.214, 12.869], [-7.171, -6.631, 12.861], [-5.518, -11.835, 13.627], [-9.567, -10.11, 13.651], [-5.545, -8.421, 13.667], [-1.521, -3.204, 13.698], [-5.552, -4.931, 13.742], [-9.558, -6.677, 13.744], [-5.532, -1.51, 13.763], [-3.948, -10.106, 14.421], [-7.949, -11.825, 14.447], [-7.959, -8.412, 14.467], [-7.963, -1.503, 14.491], [-3.955, -6.68, 14.489], [-3.938, -3.218, 14.496], [-7.968, -4.943, 14.516], [-6.353, -10.123, 15.28], [-10.371, -8.416, 15.291], [-10.367, -11.802, 15.295], [-2.343, -1.493, 15.299], [-6.358, -6.685, 15.312], [-2.349, -4.941, 15.32], [-6.361, -3.224, 15.347], [-4.734, -11.816, 16.092], [-8.742, -10.115, 16.112], [-4.74, -8.405, 16.095], [-8.756, -3.219, 16.119], [-4.735, -1.496, 16.133], [-8.753, -6.685, 16.116], [-4.74, -4.955, 16.122], [-7.161, -11.822, 16.94], [-11.178, -10.11, 16.94], [-7.161, -8.402, 16.935], [-3.152, -3.223, 16.946], [-7.164, -1.496, 16.948], [-3.15, -6.681, 16.936], [-7.165, -4.959, 16.951], [-1.544, -1.502, 17.723], [-9.57, -11.821, 17.728], [-5.558, -10.111, 17.717], [-9.569, -4.954, 17.724], [-5.554, -3.229, 17.735], [-9.57, -8.398, 17.719], [-5.556, -6.68, 17.723], [-3.969, -1.506, 18.554], [-3.971, -11.824, 18.554], [-7.982, -10.11, 18.552], [-3.969, -4.956, 18.549], [-7.981, -3.229, 18.551], [-3.971, -8.395, 18.549], [-7.982, -6.679, 18.55], [-2.356, -3.23, 19.367], [-6.369, -1.509, 19.375], [-6.368, -11.826, 19.37], [-2.357, -6.675, 19.367], [-6.368, -4.954, 19.371], [-10.381, -10.109, 19.374], [-6.368, -8.393, 19.369], [-0.744, -1.512, 20.191], [-8.77, -11.828, 20.194], [-4.756, -10.11, 20.193], [-8.768, -4.953, 20.187], [-4.756, -3.232, 20.19], [-8.769, -8.393, 20.19], [-4.756, -6.675, 20.19], [-3.171, -1.512, 21.012], [-11.192, -11.828, 21.024], [-7.184, -10.111, 21.014], [-3.169, -4.953, 21.011], [-7.18, -3.233, 21.018], [-3.169, -8.392, 21.02], [-7.182, -6.673, 21.014], [-1.562, -3.232, 21.8], [-5.577, -1.514, 21.807], [-5.573, -11.83, 21.801], [-9.587, -6.672, 21.8], [-5.574, -4.954, 21.801], [-9.589, -10.11, 21.808], [-5.574, -8.394, 21.803], [-3.991, -3.233, 22.625], [-7.999, -1.514, 22.636], [-8.005, -11.831, 22.631], [-3.987, -6.676, 22.633], [-7.999, -4.951, 22.632], [-3.987, -10.111, 22.638], [-8.003, -8.393, 22.627]]}, "structure_relaxed_in_r2scan": {"lattice_angstrom": [[-8.024, 0.0, 0.0], [-4.012, -12.035, 0.0], [-1.852, -5.83, 39.072]], "species": ["W", "W", "W", "W", "W", "W", "W", "Ni", "Ni", "Ni", "Ni", "Ni", "Ni", "Ni", "Ni", "Ni", "Ni", "Ni", "Ni", "Ni", "Ni", "Ni", "Ni", "Ni", "Ni", "Ni", "Ni", "Ni", "Ni", "Ni", "Ni", "Ni", "Ni", "P", "P", "P", "Ni", "Ni", "P", "P", "P", "P", "In", "In", "In", "In", "In", "In", "P", "P", "P", "P", "P", "P", "Al", "Al", "Al", "Al", "Al", "Al", "P", "P", "P", "P", "P", "P", "In", "In", "In", "In", "In", "In", "P", "P", "P", "P", "P", "P", "Al", "Al", "Al", "Al", "Al", "Al", "P", "P", "P", "P", "P", "P", "In", "In", "In", "In", "In", "In", "P", "P", "P", "P", "P", "P", "Al", "Al", "Al", "Al", "Al", "Al", "P", "P", "P", "P", "P", "P", "In", "In", "In", "In", "In", "In", "P", "P", "P", "P", "P", "P", "Al", "Al", "Al", "Al", "Al", "Al", "Ni", "P", "P", "P", "P", "P", "Ni", "P", "Ni", "Ni", "Ni", "Ni", "Ni", "Ni", "Ni", "Ni", "Ni", "Ni", "Ni", "Ni", "Ni", "Ni", "Ni", "Ni", "Ni", "Ni", "Ni", "Ni", "Ni", "Ni", "Ni", "Ni", "Ni", "Ni", "W", "W", "W", "W", "W", "W", "W", "Ni", "Ni", "Ni", "Ni", "Ni", "Ni", "Ni", "Ni", "Ni", "Ni", "Ni", "Ni", "Ni", "Ni", "Ni", "Ni", "Ni", "Ni", "Ni", "Ni", "Ni", "Ni", "Ni", "Ni", "Ni", "Ni", "Ni", "Ni", "W", "W", "W", "W", "W", "W", "W", "Ni", "Ni", "Ni", "Ni", "Ni", "Ni", "Ni", "Ni", "Ni", "Ni", "Ni", "Ni", "Ni", "Ni", "Ni", "Ni", "Ni", "Ni", "Ni", "Ni", "Ni", "Ni", "Ni", "Ni", "Ni", "Ni", "Ni", "Ni"], "cartesian_positions_angstrom": [[-4.546, -4.284, -15.651], [-4.547, -7.72, -15.652], [-4.536, -0.844, -15.649], [-4.535, -11.161, -15.649], [-8.546, -9.441, -15.636], [-8.545, -2.562, -15.636], [-8.543, -6.002, -15.63], [-6.938, -0.848, -14.798], [-6.938, -11.157, -14.799], [-2.936, -6.001, -14.797], [-2.93, -2.562, -14.796], [-10.955, -9.441, -14.796], [-6.944, -7.724, -14.774], [-6.944, -4.28, -14.775], [-5.373, -9.438, -14.022], [-5.372, -2.566, -14.022], [-9.361, -7.718, -14.02], [-9.359, -4.284, -14.019], [-9.36, -11.162, -14.014], [-1.336, -0.843, -14.014], [-5.389, -6.0, -14.006], [-3.739, -4.286, -13.212], [-3.74, -7.718, -13.212], [-11.727, -11.188, -13.193], [-3.704, -0.819, -13.195], [-7.72, -9.448, -13.145], [-7.718, -2.56, -13.143], [-7.714, -6.003, -13.126], [-2.094, -6.002, -12.23], [-10.107, -9.423, -12.216], [-2.085, -2.583, -12.217], [-6.081, -11.149, -12.158], [-6.082, -0.863, -12.153], [-4.373, -9.449, -12.086], [-4.375, -2.555, -12.085], [-4.402, -6.002, -12.069], [-6.125, -7.761, -11.95], [-6.122, -4.254, -11.948], [-8.465, -11.185, -11.983], [-0.443, -0.821, -11.983], [-8.511, -4.275, -11.982], [-8.511, -7.731, -11.984], [-6.085, -2.448, -9.973], [-6.087, -9.566, -9.974], [-6.052, -6.011, -9.923], [-10.038, -10.016, -9.813], [-2.016, -2.016, -9.81], [-1.992, -6.016, -9.78], [-4.086, -10.029, -8.333], [-4.085, -2.006, -8.328], [-7.994, -10.0, -8.304], [-7.994, -2.033, -8.304], [-4.045, -6.018, -8.274], [-7.995, -6.017, -8.261], [-4.006, -0.004, -7.022], [-4.007, -12.028, -7.022], [-3.994, -3.998, -6.995], [-3.994, -8.038, -6.996], [-8.021, -4.007, -6.969], [-8.021, -8.027, -6.969], [-10.026, -8.024, -5.683], [-2.002, -4.011, -5.683], [-6.004, -8.026, -5.693], [-6.004, -4.009, -5.693], [-10.026, -12.025, -5.713], [-6.014, -12.044, -5.712], [-10.03, -10.03, -4.14], [-2.006, -6.018, -4.14], [-6.018, -10.03, -4.14], [-6.018, -6.018, -4.14], [-6.018, -2.006, -4.14], [-2.006, -2.006, -4.14], [-8.024, -10.03, -2.588], [-8.024, -6.018, -2.588], [-4.012, -10.03, -2.588], [-4.012, -6.018, -2.588], [-4.012, -2.006, -2.588], [-8.024, -2.006, -2.588], [-8.024, -8.024, -1.294], [-8.024, -4.012, -1.294], [-4.012, -8.024, -1.294], [-4.012, -4.012, -1.294], [-8.024, -12.035, -1.294], [0.0, 0.0, -1.294], [-10.03, -8.024, 0.0], [-2.006, -4.012, 0.0], [-6.018, -8.024, 0.0], [-6.018, -4.012, 0.0], [-10.03, -12.035, 0.0], [-6.018, -12.035, 0.0], [-10.03, -10.03, 1.552], [-2.006, -6.018, 1.552], [-6.018, -10.03, 1.552], [-6.018, -6.018, 1.552], [-6.018, -2.006, 1.552], [-2.006, -2.006, 1.552], [-8.024, -10.03, 3.104], [-8.024, -6.018, 3.104], [-4.012, -10.03, 3.104], [-4.012, -6.018, 3.104], [-4.012, -2.006, 3.104], [-8.024, -2.006, 3.104], [-8.024, -8.024, 4.398], [-8.024, -4.012, 4.398], [-4.012, -8.024, 4.398], [-4.012, -4.012, 4.398], [-8.024, -12.035, 4.398], [0.0, 0.0, 4.398], [-10.05, -8.047, 5.677], [-2.003, -3.991, 5.673], [-5.979, -8.061, 5.699], [-6.042, -3.942, 5.699], [-10.072, -12.046, 5.727], [-5.969, -12.051, 5.724], [-2.07, -6.017, 7.165], [-6.013, -5.997, 7.148], [-10.1, -10.023, 7.271], [-5.763, -10.053, 7.301], [-1.937, -2.033, 7.295], [-6.239, -1.978, 7.36], [-7.93, -10.082, 8.572], [-4.068, -1.96, 8.652], [-8.05, -6.164, 8.638], [-4.049, -5.905, 8.759], [-8.156, -2.066, 9.107], [-3.876, -9.929, 9.219], [-8.059, -8.161, 9.884], [-8.032, -12.009, 9.903], [-8.085, -4.231, 9.97], [-4.034, -3.885, 9.998], [-4.025, -7.81, 10.2], [-10.279, -10.164, 11.306], [-0.644, -1.518, 11.499], [-6.285, -11.859, 11.573], [-2.261, -3.291, 11.601], [-6.361, -8.343, 11.616], [-6.331, -4.888, 11.652], [-2.225, -6.699, 11.665], [-4.793, -10.096, 11.686], [-6.335, -1.476, 11.743], [-8.8, -11.919, 12.049], [-8.76, -8.358, 12.054], [-4.845, -6.647, 12.048], [-8.787, -4.942, 12.065], [-4.831, -3.21, 12.061], [-3.201, -8.38, 12.744], [-7.161, -10.14, 12.765], [-3.062, -1.548, 12.773], [-11.214, -11.821, 12.814], [-3.178, -4.962, 12.831], [-7.202, -3.207, 12.871], [-7.176, -6.637, 12.868], [-5.512, -11.838, 13.636], [-9.562, -10.112, 13.665], [-5.545, -8.422, 13.679], [-1.515, -3.215, 13.706], [-5.554, -4.929, 13.748], [-9.562, -6.679, 13.747], [-5.527, -1.514, 13.768], [-3.935, -10.104, 14.396], [-7.934, -11.835, 14.442], [-7.944, -8.408, 14.468], [-7.952, -1.506, 14.475], [-3.942, -6.678, 14.479], [-3.925, -3.22, 14.484], [-7.954, -4.951, 14.51], [-6.345, -10.125, 15.287], [-10.37, -8.417, 15.293], [-10.366, -11.803, 15.301], [-2.335, -1.499, 15.304], [-6.347, -6.682, 15.322], [-2.344, -4.945, 15.325], [-6.354, -3.224, 15.353], [-4.733, -11.816, 16.088], [-8.745, -10.117, 16.102], [-4.741, -8.408, 16.089], [-8.754, -3.22, 16.114], [-4.736, -1.494, 16.132], [-8.757, -6.687, 16.114], [-4.743, -4.952, 16.119], [-7.155, -11.824, 16.93], [-11.176, -10.108, 16.931], [-7.157, -8.401, 16.927], [-3.149, -3.222, 16.936], [-7.161, -1.496, 16.941], [-3.15, -6.681, 16.928], [-7.162, -4.96, 16.945], [-1.535, -1.503, 17.732], [-9.557, -11.82, 17.737], [-5.549, -10.111, 17.728], [-9.559, -4.954, 17.735], [-5.542, -3.228, 17.748], [-9.559, -8.398, 17.728], [-5.547, -6.681, 17.737], [-3.956, -1.507, 18.558], [-3.96, -11.825, 18.552], [-7.969, -10.111, 18.55], [-3.958, -4.955, 18.552], [-7.97, -3.23, 18.55], [-3.959, -8.396, 18.549], [-7.971, -6.681, 18.552], [-2.354, -3.232, 19.371], [-6.368, -1.509, 19.378], [-6.367, -11.826, 19.373], [-2.357, -6.678, 19.369], [-6.367, -4.954, 19.375], [-10.379, -10.111, 19.377], [-6.367, -8.395, 19.373], [-0.753, -1.512, 20.189], [-8.777, -11.829, 20.193], [-4.764, -10.112, 20.192], [-8.776, -4.954, 20.186], [-4.765, -3.233, 20.19], [-8.777, -8.394, 20.188], [-4.765, -6.675, 20.19], [-3.18, -1.513, 21.007], [-11.203, -11.829, 21.016], [-7.192, -10.112, 21.009], [-3.177, -4.954, 21.004], [-7.189, -3.233, 21.01], [-3.179, -8.392, 21.011], [-7.19, -6.674, 21.007], [-1.563, -3.233, 21.812], [-5.574, -1.516, 21.817], [-5.576, -11.832, 21.813], [-9.586, -6.673, 21.809], [-5.574, -4.955, 21.812], [-9.587, -10.112, 21.817], [-5.574, -8.395, 21.813], [-3.987, -3.235, 22.633], [-7.996, -1.514, 22.642], [-8.003, -11.831, 22.64], [-3.982, -6.675, 22.638], [-7.994, -4.953, 22.638], [-3.984, -10.113, 22.642], [-8.0, -8.393, 22.633]]}}, {"contact_face": "(100)", "contact_strains_percent": [-0.2, -3.2], "area_angstrom2": 96.6, "formula": "Al24In24Ni100P55W20", "electron_barrier_eV": 1.12, "hole_barrier_eV": 1.12, "interface_energy_J_per_m2": 0.36, "rough_electron_barriers_at_the_semiconductors_upper_and_lower_faces_from_the_field_in_its_middle_eV": [0.96, 1.28], "k_mesh": [6, 2, 1], "largest_force_eV_per_angstrom": 0.05, "relaxation_settled": true, "thickest_mixed_layer_angstrom": 1.8, "contact_atoms": 120, "contact_atoms_over_3.6_angstrom_from_the_semiconductors": 68, "structure_from_the_learned_potential": {"lattice_angstrom": [[4.012, 4.012, 0.0], [-12.035, 12.035, 0.0], [4.057, -0.798, 37.289]], "species": ["Ni", "Ni", "Ni", "Ni", "Ni", "W", "W", "W", "W", "W", "Ni", "Ni", "Ni", "Ni", "Ni", "Ni", "Ni", "Ni", "Ni", "Ni", "Ni", "Ni", "Ni", "Ni", "Ni", "Ni", "Ni", "Ni", "Ni", "P", "P", "P", "P", "P", "Ni", "P", "P", "In", "In", "In", "In", "In", "In", "P", "P", "P", "P", "P", "P", "Al", "Al", "Al", "Al", "Al", "Al", "P", "P", "P", "P", "P", "P", "In", "In", "In", "In", "In", "In", "P", "P", "P", "P", "P", "P", "Al", "Al", "Al", "Al", "Al", "Al", "P", "P", "P", "P", "P", "P", "In", "In", "In", "In", "In", "In", "P", "P", "P", "P", "P", "P", "Al", "Al", "Al", "Al", "Al", "Al", "P", "P", "P", "P", "P", "P", "In", "In", "In", "In", "In", "In", "P", "P", "P", "P", "P", "Al", "Al", "P", "Al", "Ni", "Al", "Al", "Al", "P", "Ni", "P", "P", "Ni", "Ni", "P", "P", "Ni", "P", "Ni", "Ni", "Ni", "Ni", "Ni", "Ni", "Ni", "Ni", "Ni", "Ni", "Ni", "Ni", "Ni", "Ni", "Ni", "W", "W", "W", "W", "W", "Ni", "Ni", "Ni", "Ni", "Ni", "Ni", "Ni", "Ni", "Ni", "Ni", "Ni", "Ni", "Ni", "Ni", "Ni", "Ni", "Ni", "Ni", "Ni", "Ni", "W", "W", "W", "W", "W", "Ni", "Ni", "Ni", "Ni", "Ni", "Ni", "Ni", "Ni", "Ni", "Ni", "Ni", "Ni", "Ni", "Ni", "Ni", "Ni", "Ni", "Ni", "Ni", "Ni", "W", "W", "W", "W", "W", "Ni", "Ni", "Ni", "Ni", "Ni", "Ni", "Ni", "Ni", "Ni", "Ni", "Ni", "Ni", "Ni", "Ni", "Ni"], "cartesian_positions_angstrom": [[-1.348, 7.278, -15.065], [-8.57, 14.52, -15.065], [-6.134, 12.078, -15.061], [-3.756, 9.695, -15.031], [1.061, 4.873, -15.01], [-10.138, 10.499, -14.524], [-5.342, 5.686, -14.454], [-0.541, 0.875, -14.44], [-2.955, 3.283, -14.43], [-7.75, 8.082, -14.429], [-10.184, 12.891, -13.975], [-5.368, 8.089, -13.926], [-7.741, 10.467, -13.943], [-2.946, 5.652, -13.902], [-0.57, 3.271, -13.894], [-7.74, 12.912, -13.441], [-2.92, 8.105, -13.383], [-0.529, 5.721, -13.336], [1.949, 3.342, -13.23], [-5.266, 10.585, -13.221], [-0.551, 8.102, -12.632], [-7.682, 15.187, -12.571], [1.764, 5.712, -12.494], [-5.516, 12.982, -12.513], [-2.909, 10.364, -12.448], [-9.262, 11.409, -12.189], [-4.411, 6.538, -12.129], [0.416, 1.774, -12.109], [-6.781, 9.032, -12.076], [-2.104, 6.56, -12.047], [-9.344, 13.598, -12.074], [0.183, 4.085, -12.011], [-4.54, 8.761, -12.005], [-7.058, 11.315, -12.01], [-2.067, 4.23, -11.968], [-4.259, 11.693, -11.34], [3.003, 4.34, -11.318], [-10.046, 10.2, -10.108], [-1.94, 9.945, -10.077], [-2.148, 2.549, -9.964], [-6.019, 10.025, -9.738], [-2.065, 5.562, -9.656], [1.984, 2.402, -9.675], [-3.901, 9.974, -8.316], [-7.923, 14.046, -8.327], [-0.12, 2.09, -8.306], [0.009, 6.014, -8.278], [-8.119, 10.039, -8.303], [-4.113, 5.992, -8.249], [0.036, 0.033, -7.035], [-4.004, 12.024, -7.03], [-8.01, 12.035, -7.008], [-4.015, 8.015, -6.982], [-0.053, 8.007, -6.96], [0.017, 4.028, -6.948], [-6.003, 12.023, -5.711], [-10.015, 12.054, -5.709], [-2.033, 8.009, -5.667], [-6.027, 8.027, -5.703], [2.046, 4.011, -5.704], [-2.022, 4.018, -5.695], [-6.018, 10.03, -4.14], [-6.018, 14.041, -4.14], [-2.006, 6.018, -4.14], [-2.006, 10.03, -4.14], [-10.03, 14.041, -4.14], [2.006, 6.018, -4.14], [-4.012, 10.03, -2.588], [-8.024, 10.03, -2.588], [0.0, 6.018, -2.588], [-4.012, 6.018, -2.588], [-8.024, 14.041, -2.588], [0.0, 2.006, -2.588], [-4.012, 12.035, -1.294], [-8.024, 12.035, -1.294], [0.0, 8.024, -1.294], [-4.012, 8.024, -1.294], [0.0, 0.0, -1.294], [0.0, 4.012, -1.294], [-6.018, 12.035, 0.0], [-10.03, 12.035, 0.0], [-2.006, 8.024, 0.0], [-6.018, 8.024, 0.0], [2.006, 4.012, 0.0], [-2.006, 4.012, 0.0], [-6.018, 10.03, 1.552], [-6.018, 14.041, 1.552], [-2.006, 6.018, 1.552], [-2.006, 10.03, 1.552], [-10.03, 14.041, 1.552], [2.006, 6.018, 1.552], [-4.012, 10.03, 3.104], [-8.024, 10.03, 3.104], [0.0, 6.018, 3.104], [-4.012, 6.018, 3.104], [-8.024, 14.041, 3.104], [0.0, 2.006, 3.104], [-4.012, 12.035, 4.398], [-8.024, 12.035, 4.398], [0.0, 8.024, 4.398], [-4.012, 8.024, 4.398], [0.0, 0.0, 4.398], [0.0, 4.012, 4.398], [-6.027, 12.078, 5.676], [-10.029, 12.119, 5.702], [-1.986, 7.937, 5.714], [-6.01, 7.955, 5.646], [1.979, 4.049, 5.704], [-1.997, 3.979, 5.74], [-6.027, 9.989, 7.09], [-5.974, 5.948, 7.202], [-10.038, 10.112, 7.208], [-1.537, 5.949, 7.325], [1.997, 2.105, 7.303], [1.603, 6.016, 7.349], [-3.824, 6.043, 8.672], [-7.99, 9.987, 8.664], [-0.132, 1.777, 8.692], [-4.056, 10.092, 8.677], [-8.0, 14.104, 8.877], [-7.378, 12.001, 9.742], [-4.291, 8.044, 9.837], [0.397, 6.471, 9.909], [-4.495, 12.085, 10.032], [-1.862, 6.307, 10.076], [-11.592, 12.106, 10.272], [-4.098, 4.683, 10.59], [-1.169, 2.36, 10.688], [-6.172, 7.188, 11.088], [-8.36, 14.166, 11.38], [1.717, 3.029, 11.533], [-2.552, 7.867, 11.536], [0.897, 5.026, 11.545], [-3.834, 9.748, 11.658], [-1.318, 4.824, 11.663], [-8.61, 11.972, 11.768], [-6.161, 12.026, 11.756], [-6.101, 9.793, 11.801], [3.262, 4.584, 12.256], [-7.692, 8.235, 12.296], [-10.116, 10.495, 12.322], [-2.843, 3.332, 12.294], [-5.43, 5.551, 12.336], [-10.405, 13.008, 12.44], [-2.973, 5.802, 12.623], [-0.352, 3.116, 12.773], [-5.261, 8.049, 12.952], [-7.73, 10.515, 13.1], [-7.767, 12.965, 13.546], [-0.492, 5.697, 13.522], [-5.256, 10.555, 13.638], [-2.892, 8.084, 13.648], [1.915, 3.205, 13.68], [-7.686, 15.334, 14.105], [1.927, 5.678, 14.084], [-5.334, 12.951, 14.153], [-0.435, 8.084, 14.116], [-2.882, 10.535, 14.177], [-2.039, 4.103, 14.6], [0.335, 1.667, 14.654], [-4.451, 6.482, 14.661], [-9.33, 11.391, 14.701], [-6.885, 8.922, 14.729], [-2.038, 6.495, 15.277], [-4.475, 8.922, 15.31], [-6.906, 11.353, 15.326], [-9.279, 13.743, 15.343], [0.331, 4.104, 15.282], [0.339, 6.479, 15.838], [-2.064, 8.897, 15.861], [-4.495, 11.328, 15.89], [-6.913, 13.741, 15.878], [2.726, 4.102, 15.868], [-3.674, 4.86, 16.378], [-6.093, 7.285, 16.423], [-8.526, 9.717, 16.43], [-10.937, 12.119, 16.418], [-1.294, 2.478, 16.381], [-3.672, 7.288, 17.008], [-6.099, 9.716, 17.042], [-8.517, 12.126, 17.052], [1.115, 2.494, 17.024], [-1.274, 4.885, 17.012], [-1.253, 7.3, 17.6], [-3.669, 9.712, 17.611], [-6.093, 12.14, 17.627], [-8.503, 14.55, 17.632], [1.137, 4.909, 17.61], [-5.27, 5.69, 18.156], [-7.696, 8.11, 18.173], [-10.116, 10.529, 18.18], [-0.482, 0.898, 18.172], [-2.874, 3.29, 18.159], [-2.885, 5.68, 18.76], [-5.286, 8.087, 18.763], [-7.714, 10.51, 18.785], [-10.128, 12.922, 18.784], [-0.489, 3.284, 18.775], [-2.888, 8.074, 19.314], [-5.304, 10.494, 19.332], [-7.729, 12.915, 19.344], [1.902, 3.277, 19.34], [-0.496, 5.677, 19.332], [-2.871, 10.497, 19.899], [-5.305, 12.925, 19.918], [-7.713, 15.332, 19.93], [1.922, 5.696, 19.918], [-0.476, 8.095, 19.911], [-4.467, 6.497, 20.527], [-6.884, 8.907, 20.506], [-9.311, 11.337, 20.541], [0.331, 1.694, 20.538], [-2.08, 4.106, 20.527], [-4.472, 8.881, 21.073], [-6.916, 11.321, 21.078], [-9.318, 13.718, 21.11], [0.314, 4.087, 21.094], [-2.094, 6.497, 21.096], [-2.094, 8.878, 21.641], [-4.493, 11.292, 21.609], [-6.932, 13.716, 21.662], [2.708, 4.075, 21.65], [0.302, 6.48, 21.641]]}, "structure_relaxed_in_r2scan": {"lattice_angstrom": [[4.012, 4.012, 0.0], [-12.035, 12.035, 0.0], [4.066, -0.815, 37.282]], "species": ["Ni", "Ni", "Ni", "Ni", "Ni", "W", "W", "W", "W", "W", "Ni", "Ni", "Ni", "Ni", "Ni", "Ni", "Ni", "Ni", "Ni", "Ni", "Ni", "Ni", "Ni", "Ni", "Ni", "Ni", "Ni", "Ni", "Ni", "P", "P", "P", "P", "P", "Ni", "P", "P", "In", "In", "In", "In", "In", "In", "P", "P", "P", "P", "P", "P", "Al", "Al", "Al", "Al", "Al", "Al", "P", "P", "P", "P", "P", "P", "In", "In", "In", "In", "In", "In", "P", "P", "P", "P", "P", "P", "Al", "Al", "Al", "Al", "Al", "Al", "P", "P", "P", "P", "P", "P", "In", "In", "In", "In", "In", "In", "P", "P", "P", "P", "P", "P", "Al", "Al", "Al", "Al", "Al", "Al", "P", "P", "P", "P", "P", "P", "In", "In", "In", "In", "In", "In", "P", "P", "P", "P", "P", "Al", "Al", "P", "Al", "Ni", "Al", "Al", "Al", "P", "Ni", "P", "P", "Ni", "Ni", "P", "P", "Ni", "P", "Ni", "Ni", "Ni", "Ni", "Ni", "Ni", "Ni", "Ni", "Ni", "Ni", "Ni", "Ni", "Ni", "Ni", "Ni", "W", "W", "W", "W", "W", "Ni", "Ni", "Ni", "Ni", "Ni", "Ni", "Ni", "Ni", "Ni", "Ni", "Ni", "Ni", "Ni", "Ni", "Ni", "Ni", "Ni", "Ni", "Ni", "Ni", "W", "W", "W", "W", "W", "Ni", "Ni", "Ni", "Ni", "Ni", "Ni", "Ni", "Ni", "Ni", "Ni", "Ni", "Ni", "Ni", "Ni", "Ni", "Ni", "Ni", "Ni", "Ni", "Ni", "W", "W", "W", "W", "W", "Ni", "Ni", "Ni", "Ni", "Ni", "Ni", "Ni", "Ni", "Ni", "Ni", "Ni", "Ni", "Ni", "Ni", "Ni"], "cartesian_positions_angstrom": [[-1.379, 7.292, -15.029], [-8.598, 14.533, -15.074], [-6.167, 12.092, -15.057], [-3.779, 9.707, -15.026], [1.031, 4.885, -15.004], [-10.166, 10.518, -14.533], [-5.363, 5.706, -14.437], [-0.566, 0.889, -14.459], [-2.971, 3.3, -14.416], [-7.775, 8.101, -14.45], [-10.226, 12.908, -13.98], [-5.406, 8.112, -13.926], [-7.765, 10.477, -13.969], [-2.975, 5.659, -13.896], [-0.582, 3.272, -13.905], [-7.773, 12.937, -13.461], [-2.948, 8.126, -13.37], [-0.552, 5.735, -13.335], [1.938, 3.341, -13.252], [-5.287, 10.589, -13.242], [-0.575, 8.126, -12.622], [-7.702, 15.222, -12.583], [1.762, 5.704, -12.503], [-5.533, 12.985, -12.538], [-2.943, 10.397, -12.467], [-9.274, 11.41, -12.196], [-4.44, 6.565, -12.135], [0.385, 1.812, -12.069], [-6.825, 9.06, -12.061], [-2.13, 6.572, -12.04], [-9.374, 13.597, -12.09], [0.185, 4.1, -12.031], [-4.581, 8.783, -11.997], [-7.077, 11.337, -12.056], [-2.063, 4.213, -11.982], [-4.3, 11.703, -11.296], [2.982, 4.335, -11.293], [-10.015, 10.178, -10.109], [-1.928, 9.911, -10.094], [-2.104, 2.559, -9.959], [-5.957, 10.036, -9.736], [-2.047, 5.571, -9.669], [1.962, 2.428, -9.679], [-3.869, 9.944, -8.285], [-7.934, 14.031, -8.348], [-0.109, 2.075, -8.278], [0.024, 6.011, -8.284], [-8.078, 10.028, -8.306], [-4.093, 5.987, -8.257], [0.037, 0.007, -7.031], [-3.988, 12.01, -7.021], [-8.004, 12.029, -7.008], [-3.995, 7.993, -6.959], [-0.041, 8.0, -6.968], [0.019, 4.029, -6.945], [-5.997, 12.025, -5.708], [-10.012, 12.051, -5.704], [-2.012, 8.007, -5.656], [-6.015, 8.025, -5.691], [2.047, 4.009, -5.696], [-2.018, 4.019, -5.687], [-6.018, 10.03, -4.14], [-6.018, 14.041, -4.14], [-2.006, 6.018, -4.14], [-2.006, 10.03, -4.14], [-10.03, 14.041, -4.14], [2.006, 6.018, -4.14], [-4.012, 10.03, -2.588], [-8.024, 10.03, -2.588], [0.0, 6.018, -2.588], [-4.012, 6.018, -2.588], [-8.024, 14.041, -2.588], [0.0, 2.006, -2.588], [-4.012, 12.035, -1.294], [-8.024, 12.035, -1.294], [0.0, 8.024, -1.294], [-4.012, 8.024, -1.294], [0.0, 0.0, -1.294], [0.0, 4.012, -1.294], [-6.018, 12.035, 0.0], [-10.03, 12.035, 0.0], [-2.006, 8.024, 0.0], [-6.018, 8.024, 0.0], [2.006, 4.012, 0.0], [-2.006, 4.012, 0.0], [-6.018, 10.03, 1.552], [-6.018, 14.041, 1.552], [-2.006, 6.018, 1.552], [-2.006, 10.03, 1.552], [-10.03, 14.041, 1.552], [2.006, 6.018, 1.552], [-4.012, 10.03, 3.104], [-8.024, 10.03, 3.104], [0.0, 6.018, 3.104], [-4.012, 6.018, 3.104], [-8.024, 14.041, 3.104], [0.0, 2.006, 3.104], [-4.012, 12.035, 4.398], [-8.024, 12.035, 4.398], [0.0, 8.024, 4.398], [-4.012, 8.024, 4.398], [0.0, 0.0, 4.398], [0.0, 4.012, 4.398], [-6.032, 12.087, 5.67], [-10.033, 12.121, 5.708], [-1.978, 7.942, 5.722], [-6.009, 7.933, 5.636], [1.985, 4.021, 5.698], [-1.978, 3.982, 5.762], [-6.035, 9.982, 7.058], [-5.997, 5.953, 7.227], [-10.036, 10.112, 7.225], [-1.813, 5.965, 7.361], [2.094, 2.088, 7.323], [1.944, 5.963, 7.329], [-3.941, 5.987, 8.786], [-7.983, 9.951, 8.651], [0.026, 1.819, 8.811], [-4.091, 10.067, 8.656], [-7.962, 14.1, 8.942], [-7.398, 11.951, 9.743], [-4.324, 8.046, 9.861], [0.331, 6.276, 9.439], [-4.472, 12.047, 10.028], [-1.851, 6.33, 10.035], [-11.462, 12.113, 10.36], [-4.146, 4.385, 10.552], [-1.278, 2.425, 10.658], [-6.202, 7.201, 11.094], [-8.406, 14.218, 11.395], [1.682, 3.114, 11.552], [-2.547, 7.859, 11.53], [0.814, 5.101, 11.366], [-3.802, 9.754, 11.731], [-1.354, 4.83, 11.639], [-8.633, 12.003, 11.744], [-6.15, 12.044, 11.755], [-6.106, 9.804, 11.809], [3.207, 4.656, 12.229], [-7.701, 8.236, 12.317], [-10.144, 10.533, 12.307], [-2.821, 3.356, 12.362], [-5.411, 5.536, 12.305], [-10.426, 13.037, 12.49], [-2.978, 5.801, 12.661], [-0.347, 3.137, 12.746], [-5.253, 8.027, 12.948], [-7.752, 10.545, 13.091], [-7.755, 12.998, 13.534], [-0.469, 5.706, 13.493], [-5.264, 10.559, 13.645], [-2.88, 8.086, 13.642], [1.907, 3.249, 13.682], [-7.715, 15.367, 14.079], [1.918, 5.704, 14.107], [-5.35, 12.965, 14.13], [-0.43, 8.101, 14.113], [-2.88, 10.535, 14.166], [-2.019, 4.133, 14.616], [0.327, 1.694, 14.638], [-4.446, 6.485, 14.648], [-9.344, 11.419, 14.662], [-6.886, 8.939, 14.71], [-2.039, 6.505, 15.273], [-4.478, 8.917, 15.301], [-6.92, 11.372, 15.31], [-9.297, 13.766, 15.324], [0.33, 4.12, 15.287], [0.345, 6.505, 15.838], [-2.056, 8.92, 15.863], [-4.491, 11.353, 15.868], [-6.921, 13.773, 15.847], [2.737, 4.127, 15.88], [-3.666, 4.884, 16.384], [-6.086, 7.303, 16.422], [-8.528, 9.746, 16.413], [-10.936, 12.148, 16.408], [-1.284, 2.503, 16.389], [-3.671, 7.299, 17.003], [-6.106, 9.733, 17.019], [-8.524, 12.141, 17.028], [1.114, 2.509, 17.02], [-1.276, 4.899, 17.012], [-1.262, 7.307, 17.595], [-3.681, 9.718, 17.586], [-6.106, 12.152, 17.6], [-8.513, 14.558, 17.62], [1.129, 4.914, 17.605], [-5.28, 5.693, 18.157], [-7.709, 8.117, 18.156], [-10.133, 10.535, 18.163], [-0.498, 0.9, 18.174], [-2.888, 3.289, 18.16], [-2.883, 5.691, 18.758], [-5.292, 8.102, 18.743], [-7.72, 10.525, 18.76], [-10.136, 12.938, 18.772], [-0.493, 3.295, 18.773], [-2.893, 8.084, 19.312], [-5.313, 10.506, 19.315], [-7.74, 12.924, 19.337], [1.894, 3.286, 19.344], [-0.501, 5.681, 19.336], [-2.892, 10.501, 19.887], [-5.32, 12.927, 19.899], [-7.729, 15.335, 19.922], [1.909, 5.695, 19.923], [-0.485, 8.094, 19.908], [-4.491, 6.494, 20.506], [-6.907, 8.9, 20.484], [-9.331, 11.331, 20.51], [0.303, 1.692, 20.534], [-2.094, 4.091, 20.523], [-4.494, 8.874, 21.056], [-6.942, 11.317, 21.06], [-9.343, 13.713, 21.105], [0.295, 4.082, 21.104], [-2.112, 6.489, 21.092], [-2.097, 8.887, 21.62], [-4.519, 11.29, 21.588], [-6.942, 13.721, 21.641], [2.696, 4.074, 21.647], [0.286, 6.482, 21.639]]}}], "notes_on_the_results": {"notes": ["in cells 1 and 2 the two interfaces together are rich in the semiconductor's anions, as the search could choose among a face's endings and add atoms; a real contact with fewer to draw on could have another barrier", "in 1 of its 2 cells the two crystals have mixed, so the interface isn't abrupt: the barrier there is that of the mixed layer found, and not of the contact's own crystal and face, and the interface energy includes the heat of that reaction, as far as this thin cell and short search let it go", "the search could add or remove atoms at the chemical potentials given, as if from a reservoir, and the interface energy includes what that gained; had the two crystals been their only source, with pure elements left over or the alloy's proportions shifted, the same cells would give 0.54 J/m², or less if those elements reacted in turn", "along (001) this ordered alloy is a stack of pure planes, and the search tried only three of each face's four endings, so which parent compound's layer meets the contact, and a surplus of up to a plane, may come from that limit or from only a slight preference"]}, "run_times": ["structure search with the learned potential PET-MAD, 8 runs (147 to 236 atoms): 1,044 to 1,805 s each on 16 vCPUs (AMD EPYC).", "r²SCAN relaxation in our DFT code (236 atoms): 206 s on 60 vCPUs (AMD EPYC).", "r²SCAN single point in our DFT code (236 atoms): 993 s on 60 vCPUs (AMD EPYC).", "r²SCAN relaxation in our DFT code (223 atoms): 668 s on 16 vCPUs (Intel Xeon).", "r²SCAN single point in our DFT code (223 atoms): 407 s on 60 vCPUs (Intel Xeon)."]}